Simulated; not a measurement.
{"formula": "ZnO", "space_group": "P6_3mc", "property": "point defect", "of": {"defect": "Pm on Zn's site"}, "method": {"name": "HSE06 supercell at one k-point, with the atoms relaxed from where r²SCAN left them after a search in PBEsol, and corrected for its size, with r²SCAN's changes of energy in a larger supercell of 140 atoms, with the 4f electrons of Pm held in the core, as many as Pm³⁺ has", "program": "VASP 6.6.1, with our DFT code for the band gap and the permittivities, and pydefect 0.10.1 for the correction", "known_error": "This sort of defect wasn't checked systematically, but donors' levels deeper than 0.1 eV were 0.3 eV from measured ones on average, and anion vacancies' 0.5 eV; any level at which the 4f shell of Pm gains or loses an electron is missing, and so is any charge that needs one; those tests had no larger supercell and no relaxation in the hybrid."}, "notes": ["Charges from +1 to −1 were calculated, in a supercell of 72 atoms whose images lie 9.7 Å apart. There, at one mean-value k-point, away from Γ, VASP relaxed eight defect structures with PBEsol, and then, with r²SCAN, the best at each charge that the defect held. A relaxation stops, often at its first step in the second functional, once it is predicted to gain under 4 meV more in the first or 8 meV in the second, and that gain is counted. One that runs out of steps may have up to 50 meV left. The size correction (after Kumagai and Oba) uses a static permittivity of 8.8 to 9.7 by axis.", "The 4f electrons of Pm are held in the core, so any band edge, level or trapping that they would bring is left out.", "A DX centre isn't ruled out, since the search has missed that deep state of charge −1 in other such donors. Only the nearest neighbours are listed, so longer bonds may be left out.", "The remaining notes are on the crystal's structure and ground state.", "The gap of an oxide of Zn, Cd, In or tetravalent Sn in r²SCAN is often half the real one."], "caution": "Some of these results are doubtful; see the notes after them.", "values": {"host_band_gap_eV": 2.53, "stable_charges": [1, 0], "further_charges_may_be_stable": true, "transition_levels": [{"charges": "+1/0", "above_valence_band_eV": 2.49, "below_conduction_band_eV": 0.03, "kind": "shallow donor"}]}, "structure": {"cell": {"a": 3.235, "c": 5.212}, "sites": [["Zn", "2b", "1/3", "2/3", 0], ["O", "2b", "1/3", "2/3", 0.3795]], "relaxed_in": "r²SCAN", "starting_structure": "a measured one from the Crystallography Open Database"}, "ground_state": {"method": "r²SCAN", "program": "our DFT code", "energy_above_hull_meV_per_atom": 0, "magnetic_order": "none"}, "notes_on_the_results": {"notes": ["VASP then relaxed the perfect cell and two of the defect's structures in HSE06, on the same lattice. The perfect cell's atoms hardly moved. The valence-band top is the perfect cell's highest level, moved by r²SCAN's step from its k-point to the true top, and the gap of 2.5 eV is HSE06's by our DFT code.", "With r²SCAN, VASP also relaxed the states that are stable or nearly so in a larger supercell, of 140 atoms whose images lie 12.4 Å apart, and corrected them likewise. That changed their energies by −0.10 eV at +1. HSE06 wasn't run in that cell, and its energies at those charges are given the same changes.", "As the Fermi level rises through the gap, the defect's charge goes from +1 to 0. (+1/0) is shallow: no deeper state of its electron was found, and a hydrogen-like model with a calculated band mass of 0.2 free-electron masses binds it by roughly 0.034 eV. No negative state was found to be stable in the gap.", "Counting from the valence-band top, the study from r²SCAN's energies, in the same gap, has (+1/0) shallow, about 0.034 eV from the conduction-band bottom by a hydrogen-like model.", "At a charge of +1, it has 4 O at 2.17 to 2.19 Å, where Zn had 4 O at 1.97 Å.", "In HSE06 some of the charge is in a band at a charge of 0, so that state is left out.", "The defect's own relaxation in HSE06 gained 0.02 eV at +1.", "These further numbers aren't settled. A state at a charge of 0 isn't counted, since some of the charge is in a band. If it is counted, then by HSE06's own states, at +1 and 0, (+1/0) lies 0.63 eV inside the conduction band. The energy of so spread an electron depends on the cell. At its one k-point, the perfect crystal's lowest empty level lies 0.88 eV above the conduction-band bottom, and the electron gains up to 0.15 eV by exchange with itself.", "A shallow level's depth isn't the hybrid's own, since the model takes its mass and permittivity from the study in r²SCAN. HSE06 often makes so wide a gap too narrow, by a few tenths of an eV or, in the widest, by over 2 eV, so levels may lie further from one edge or both than is given, and one just inside the true gap may be missed."]}, "run_times": {"this_property": ["Our DFT code, r²SCAN single point (4 atoms, 245 k-points): 4 s on 4 vCPUs (Intel Xeon Platinum 8488C).", "Our DFT code, HSE06 single point with band energies (4 atoms, 405 k-points, bands at 1 k-point): 16 s on 16 vCPUs (AMD EPYC).", "Our DFT code, r²SCAN single point with band energies (4 atoms, 486 k-points, bands at 4 k-points): 6 s on 4 vCPUs (Intel Xeon Platinum 8488C).", "Our DFT code, r²SCAN DFPT Γ-point phonons, permittivity and Born charges with their ground state (4 atoms, 600 k-points, 600-point k-mesh for the density and further k-points of its own for the field's response): 44 s on 4 vCPUs (Intel Xeon).", "pydefect, finite-size charge corrections, 9 runs: 2 to 3 s each on 4 vCPUs, summing to 19 s.", "Its runs, timed or not, include those on the perfect crystal, and the semilocal search for the defect's structures."]}}